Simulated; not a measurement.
{"formula": "V2Mo6Al", "space_group": "C2/m", "property": "Bader charges", "method": {"name": "r²SCAN, with Bader's analysis of the density", "program": "our DFT code", "known_error": "In our tests on over 100 crystals, our DFT code's and VASP's mean charges of an element differed by 0.01 e in the median, and by about 0.3 e at most, in perchlorates, where our DFT code's match a calculation with all the electrons."}, "notes": ["Sites are numbered by element in the order of the structure's list, and are given only where an element's atoms differ by 0.05 e or more.", "A Bader charge is not an oxidation state: in a salt it's usually smaller, and in an alloy it also counts how the atoms share the space.", "Our own script averages the atoms' charges, and gives any maximum of the density on a bond between two like atoms of a non-metal or metalloid to those atoms.", "Electrons between the atoms, as in an electride, count as an atom's unless the density has a maximum there."], "structure": {"cell": {"a": 12.958, "b": 4.369, "c": 5.114, "beta": 111.21}, "sites": [["V", "4i", 0.1121, 0, 0.5755], ["Mo", "4i", 0.2225, 0, 0.1163], ["Mo", "4i", 0.3355, 0, 0.672], ["Mo", "4i", 0.4445, 0, 0.2313], ["Al", "2a", 0, 0, 0]], "relaxed_in": "r²SCAN", "starting_structure": "a calculated one from the Alexandria database"}, "values": {"mean_charges_e": {"V": 0.67, "Mo": -0.36, "Al": 0.81}, "charges_of_unlike_sites_e": {"Mo1": -0.27, "Mo2": -0.24, "Mo3": -0.57}, "mean_basin_volumes_Å3": {"V": 11.2, "Mo": 17.0, "Al": 10.3}}, "ground_state": {"method": "r²SCAN", "program": "our DFT code", "energy_above_hull_meV_per_atom": 92, "magnetic_order": "none"}, "run_times": {"this_property": ["Our DFT code, r²SCAN single point with Bader charges (9 atoms, 720 k-points): 24 s on 16 vCPUs (AMD EPYC)."]}}